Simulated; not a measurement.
{"formula": "Sc3Co8Ge", "space_group": "R3m", "property": "relaxed structure and formation energy", "method": {"name": "r²SCAN", "program": "dft", "known_error": "On magnetic metals in our tests, it missed measured formation enthalpies by 0.08 eV per atom and volumes by 2% on average. Its competing phases and elements may have used any of our builds. Put on one zero, their energies agreed within 0.13 meV per atom in nine of ten, but about one magnetic run in fifty ended in another state."}, "notes": ["A learned potential took the relaxation's first steps, and DFT finished it. No distortion of lower symmetry was looked for, except any that an order of spins or orbitals brings, so the crystal may be unstable against one.", "The hull is built from a list of measured and predicted phases of these elements, in the same method. Most of those were relaxed by a learned potential and then loosely by DFT, which in a few left the potential's cell as it was.", "In our tests the cohesive energies of 22 transition metals missed by 0.4 eV per atom on average, and a compound carries its elements' errors in proportion.", "The states at the Fermi level are averaged over about 0.1 eV.", "A label such as Sc1 counts that element's sites, in the structure's order.", "The formation energy is relative to hcp Sc (ferromagnetic in r²SCAN, unlike the real metal; the moments lower that metal by about 40 meV per Sc atom), ferromagnetic fcc Co (lower in r²SCAN than its usual form) and diamond Ge.", "Our list of phases has no other structure of this formula, so none was compared.", "r²SCAN puts the magnetic metals Cr, Fe and Co too low in energy beside many of their compounds, so one that has been made can seem unstable, most of all where that element is among its competing phases. In our tests, the formation energies of CoSb, Co₂P, Zr₂Co, HfCo₂, FeGe, FeSi and Cr₃Si lay about 0.1 to 0.2 eV per atom above measured ones, but those of Pt's alloys with Cr or Fe (CrPt₃, FePt, FePt₃ and Fe₃Pt) lay about as far below.", "r²SCAN can give a metal moments that are too large, or that the real one lacks, and can choose the wrong order."], "values": {"formation_energy_eV_per_atom": -0.215, "energy_above_hull_meV_per_atom": 94, "cohesive_energy_eV_per_atom": 4.7, "band_gap_eV": 0.0, "states_at_fermi_level_per_eV_per_atom": 0.91, "unenhanced_sommerfeld_coefficient_mJ_per_K2_per_mol_of_atoms": 2.14, "density_g_per_cm3": 7.02, "volume_Å3_per_atom": 13.38, "magnetic_order": "ferromagnetic", "kind_of_order_is_decided_in_this_method": true, "net_moment_μB_per_formula_unit": 11.02, "dimensions_of_bonding": 3, "is_polar": true, "nearest_neighbours_Å": {"Co–Co": 2.39, "Co–Ge": 2.76, "Sc–Co": 2.76}, "neighbours": {"Sc1": "12 Co (3 at 2.76, 3 at 2.83 and 6 at 2.86 Å), 3 Ge at 2.93 Å and 1 Sc at 3.02 Å", "Sc2": "12 Co (3 at 2.84, 6 at 2.85 and 3 at 2.86 Å) and 4 Sc (3 at 3.01 and 1 at 3.02 Å)", "Sc3": "12 Co (6 at 2.79, 3 at 2.87 and 3 at 2.96 Å), 1 Ge at 2.90 Å and 3 Sc at 3.01 Å", "Co1": "6 Co at 2.41 Å, 3 Ge at 2.83 Å and 3 Sc at 2.83 Å [icosahedron]", "Co2": "6 Co (3 at 2.42 and 3 at 2.43 Å) and 6 Sc (3 at 2.84 and 3 at 2.87 Å) [icosahedron]", "Co3": "6 Co at 2.39 to 2.46 Å, 4 Sc (1 at 2.76, 2 at 2.79 and 1 at 2.86 Å) and 2 Ge at 2.86 Å [icosahedron]", "Co4": "6 Co (1 at 2.41, 2 at 2.42 and 3 at 2.43 Å), 1 Ge at 2.76 Å and 5 Sc (2 at 2.85, 2 at 2.86 and 1 at 2.96 Å) [icosahedron]", "Ge": "12 Co (3 at 2.76, 3 at 2.83 and 6 at 2.86 Å) and 4 Sc (1 at 2.90 and 3 at 2.93 Å)"}, "lowest_mixture_of_other_formulas": [{"formula": "ScCo2", "space_group": "Fd-3m", "share_of_atoms": 0.5, "formation_energy_eV_per_atom": -0.275, "structure_is_from": "the Materials Project"}, {"formula": "ScCoGe", "space_group": "Pnma", "share_of_atoms": 0.25, "formation_energy_eV_per_atom": -0.686, "structure_is_from": "the Materials Project"}, {"formula": "Co", "share_of_atoms": 0.25}], "energy_above_that_mixture_meV_per_atom": 94}, "structure": {"cell": {"a": 4.848, "c": 23.665}, "sites": [["Sc", "3a", 0, 0, 0], ["Sc", "3a", 0, 0, 0.1275], ["Sc", "3a", 0, 0, 0.5076], ["Co", "3a", 0, 0, 0.3149], ["Co", "3a", 0, 0, 0.815], ["Co", "9b", 0.1644, 0.8356, 0.8992], ["Co", "9b", 0.1673, 0.8327, 0.3974], ["Ge", "3a", 0, 0, 0.63]], "relaxed_in": "r²SCAN", "before_relaxation": {"source": "a calculated one from the Alexandria database", "space_group": "R3m", "cell": {"a": 4.832, "c": 23.648}, "sites": [["Sc", "3a", 0, 0, 0], ["Sc", "3a", 0, 0, 0.128], ["Sc", "3a", 0, 0, 0.5084], ["Co", "3a", 0, 0, 0.3147], ["Co", "3a", 0, 0, 0.815], ["Co", "9b", 0.1662, 0.8338, 0.8994], ["Co", "9b", 0.167, 0.833, 0.3982], ["Ge", "3a", 0, 0, 0.632]]}}, "run_times": {"relaxation_and_ground_state": ["The learned potential PET-OMat, first guess at the structure, which DFT may not use (12 atoms): 9 s on 4 vCPUs (AMD EPYC).", "r²SCAN single point, 3 runs (12 atoms, spin-polarised): from 63 s (64 k-points) to 2.7 min (256 k-points, light settings) on 4 vCPUs (Intel Xeon), summing to 5.7 min.", "r²SCAN relaxation, 6 runs (spin-polarised): from 41 s (12 atoms, 256 k-points, 7 steps) to 87 s (24 atoms, 120 k-points, 7 steps) on 16 vCPUs (Intel Xeon), summing to 6.0 min.", "r²SCAN single point, 9 runs (12 atoms): from 23 s (64 k-points, spin-polarised) to 89 s (256 k-points, spin-polarised, light settings) on 4 vCPUs (Intel Xeon), summing to 8.4 min.", "r²SCAN single point, 16 runs (spin-polarised): from 17 s (24 atoms, 128 k-points, light settings) to 2.4 min (24 atoms, 294 k-points) on 16 vCPUs (Intel Xeon), summing to 12 min.", "r²SCAN single point with band energies (12 atoms, 784 k-points, bands at 154 k-points, spin-polarised): 70 s on 16 vCPUs (Intel Xeon).", "Together these used 6.0 vCPU-hours."]}}